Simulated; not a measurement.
{"formula": "C26H32N2O2", "space_group": "P1", "property": "Bader charges", "method": {"name": "r²SCAN+rVV10, with Bader's analysis of the density", "program": "our DFT code", "known_error": "In our tests on over 100 crystals, our DFT code's and VASP's mean charges of an element differed by 0.01 e in the median, and by about 0.3 e at most, in perchlorates, where our DFT code's match a calculation with all the electrons."}, "notes": ["Sites are numbered by element in the order of the structure's list, and are given only where an element's atoms differ by 0.05 e or more.", "A Bader charge is not an oxidation state: in a salt it's usually smaller, and in an alloy it also counts how the atoms share the space.", "Our own script averages the atoms' charges, and gives any maximum of the density on a bond between two like atoms of a non-metal or metalloid to those atoms.", "The remaining notes are on the crystal's structure and ground state.", "In a crystal of molecules, the gap in r²SCAN+rVV10 was typically 35 to 45% narrower than by G₀W₀ in our tests."], "caution": "The crystal's structure or ground state is in some doubt; see the notes after the results.", "structure": {"cell": {"a": 6.195, "b": 9.461, "c": 10.017, "alpha": 67.52, "beta": 86.14, "gamma": 83.86}, "sites": [["C", "1a", 0, 0, 0], ["C", "1a", -0.0468, 0.9475, 0.5575], ["C", "1a", 0.0287, 0.6672, 0.4465], ["C", "1a", 0.173, 0.6838, 0.9741], ["C", "1a", 0.1333, 0.8185, 0.3934], ["C", "1a", 0.2201, 0.5691, 0.9194], ["C", "1a", 0.1632, 0.872, 0.5165], ["C", "1a", 0.2852, 0.1541, 0.8764], ["C", "1a", 0.3443, 0.8004, 0.3137], ["C", "1a", 0.4113, 0.1317, 0.642], ["C", "1a", 0.3708, 0.372, 0.2705], ["C", "1a", 0.4787, 0.1525, 0.7763], ["C", "1a", 0.4273, 0.2509, 0.2257], ["C", "1a", 0.5875, 0.301, 0.7404], ["C", "1a", 0.6176, 0.9607, 0.1733], ["C", "1a", 0.645, 0.2192, 0.1899], ["C", "1a", 0.7027, 0.8497, 0.1199], ["C", "1a", 0.7223, 0.0963, 0.1375], ["C", "1a", 0.7184, 0.4325, 0.2505], ["C", "1a", 0.8012, 0.3045, 0.6553], ["C", "1a", 0.8071, 0.6985, 0.9074], ["C", "1a", 0.792, 0.3146, 0.2049], ["C", "1a", 0.8716, 0.5853, 0.8534], ["C", "1a", 0.8911, 0.867, 0.0326], ["C", "1a", 0.9118, 0.1125, 0.0502], ["C", "1a", 0.9599, 0.7503, 0.9707], ["H", "1a", -0.0126, 0.219, 0.017], ["H", "1a", -0.0282, 0.9741, 0.6527], ["H", "1a", 0.0028, 0.6325, 0.3569], ["H", "1a", 0.0275, 0.9068, 0.3142], ["H", "1a", 0.1322, 0.5759, 0.5242], ["H", "1a", 0.1691, 0.2526, 0.8233], ["H", "1a", 0.2992, 0.7182, 0.0219], ["H", "1a", 0.2021, 0.3967, 0.2984], ["H", "1a", 0.2255, 0.7735, 0.6104], ["H", "1a", 0.3375, 0.0239, 0.6716], ["H", "1a", 0.2922, 0.2253, 0.5826], ["H", "1a", 0.2866, 0.9542, 0.4837], ["H", "1a", 0.312, 0.7663, 0.2247], ["H", "1a", 0.3364, 0.1637, 0.9751], ["H", "1a", 0.3842, 0.5135, 0.925], ["H", "1a", 0.3036, 0.1821, 0.2186], ["H", "1a", 0.4611, 0.712, 0.3837], ["H", "1a", 0.4744, 0.3993, 0.6806], ["H", "1a", 0.5498, 0.1305, 0.5691], ["H", "1a", 0.5953, 0.0561, 0.835], ["H", "1a", 0.6171, 0.3127, 0.8423], ["H", "1a", 0.6227, 0.7454, 0.1477], ["H", "1a", 0.6404, 0.749, 0.8975], ["H", "1a", 0.7546, 0.5457, 0.8023], ["H", "1a", 0.7755, 0.3166, 0.5446], ["H", "1a", 0.8906, 0.3997, 0.6503], ["H", "1a", 0.9045, 0.1983, 0.7061], ["H", "1a", 0.833, 0.5065, 0.2615], ["H", "1a", 0.8196, 0.874, 0.5813], ["H", "1a", 0.8712, 0.6761, 0.4999], ["H", "1a", 0.9038, 0.055, 0.4687], ["H", "1a", 0.9637, 0.2973, 0.1818], ["O", "1a", 0.1826, 0.0142, 0.915], ["O", "1a", 0.4359, 0.9452, 0.2585], ["N", "1a", 0.0741, 0.5189, 0.8595], ["N", "1a", 0.5108, 0.4637, 0.2831]], "relaxed_in": "r²SCAN+rVV10", "starting_structure": "a measured one from the Crystallography Open Database"}, "values": {"mean_charges_e": {"C": 0.16, "H": 0.02, "O": -1.17, "N": -1.29}, "charges_of_unlike_sites_e": {"C1": 0.55, "C2": -0.01, "C3": -0.01, "C4": -0.03, "C5": 0.07, "C6": 0.55, "C7": 0.02, "C8": 0.44, "C9": 0.46, "C10": -0.02, "C11": 0.56, "C12": 0.07, "C13": -0.03, "C14": 0.03, "C15": 0.55, "C16": -0.01, "C17": -0.03, "C18": 0.01, "C19": 0.55, "C20": -0.02, "C21": -0.04, "C22": -0.04, "C23": 0.56, "C24": 0.0, "C25": -0.03, "C26": -0.01, "H1": 0.07, "H2": 0.01, "H3": -0.01, "H4": 0.01, "H5": 0.01, "H6": 0.05, "H7": 0.07, "H8": 0.04, "H9": -0.01, "H10": 0.02, "H11": 0.0, "H12": 0.01, "H13": 0.02, "H14": 0.02, "H15": 0.05, "H16": 0.08, "H17": 0.04, "H18": -0.01, "H19": 0.01, "H20": 0.0, "H21": -0.02, "H22": 0.07, "H23": 0.06, "H24": 0.05, "H25": 0.01, "H26": 0.01, "H27": 0.0, "H28": 0.04, "H29": -0.01, "H30": 0.0, "H31": 0.0, "H32": 0.05}, "mean_basin_volumes_Å3": {"C": 9.4, "H": 6.8, "O": 13.3, "N": 17.1}}, "ground_state": {"method": "r²SCAN+rVV10", "program": "our DFT code", "energy_above_hull_meV_per_atom": 152, "magnetic_order": "none"}, "notes_on_the_results": {"notes": ["The basins leave out 3% of the cell, where the density is under 0.001 electrons per bohr³.", "The remaining notes are on the crystal's structure and ground state.", "The crystal's relaxation moved far from the starting structure.", "Its volume ends 7% smaller than in the measured structure from which it began. The calculation leaves out thermal and zero-point expansion."]}, "run_times": {"this_property": ["Our DFT code, r²SCAN+rVV10 single point with Bader charges (62 atoms, 72 k-points): 58 s on 16 vCPUs (AMD EPYC)."]}}